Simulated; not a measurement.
{"formula": "C14H19N3O3", "space_group": "P-1", "property": "orbital make-up of the electronic states", "method": {"name": "r²SCAN+rVV10, with Löwdin's projections of the states", "program": "our DFT code", "known_error": "In our tests on 61 crystals, our DFT code and VASP agreed within 0.05 eV on a centre and 1 point on a share nine times in ten, but another choice of orbitals often changes a share by 10 to 60% of itself, and typically moves a centre by 0.1 eV, or by 0.3 for an early metal's d and 0.7 for a metal's p."}, "notes": ["Our DFT code projects the states on free atoms' orbitals, made orthogonal by Löwdin's method, and our own script averages over energy, so counts and shares are approximate.", "A shell's centre is the mean energy of the middle 80% of its filled states, over all its element's atoms, and its marks are the means around their 10% and 90% points. Its count includes its share of the bonds, so a formally empty shell has one too.", "What a shell has below the lowest energy that is counted, as in the 2s bands of N, O and F, is left out, so its count can be short.", "Energies are from the valence-band top, and states are counted down to −12 eV. A shell may have gaps between its marks, so its centre is a mean and needn't be a level. Weight in a distant band can pull a mark far out, and the centre too.", "The shares of the highest filled and the lowest empty state are means over any states that are degenerate with them. Those within 0.3 eV can differ, since a flatter band nearby can outweigh that state.", "The rest of the states lies in shells that aren't named, such as most elements' outer s, or in no orbital, as between the atoms.", "The remaining notes are on the crystal's structure and ground state.", "In a crystal of molecules, the gap in r²SCAN+rVV10 was typically 35 to 45% narrower than by G₀W₀ in our tests."], "structure": {"cell": {"a": 7.374, "b": 8.368, "c": 11.727, "alpha": 73.66, "beta": 85.03, "gamma": 73.99}, "sites": [["C", "2i", 0.0458, 0.305, 0.1571], ["C", "2i", 0.055, 0.4155, 0.2367], ["C", "2i", 0.1331, 0.8711, 0.6864], ["C", "2i", 0.1002, 0.8952, 0.8994], ["C", "2i", 0.1187, 0.8581, 0.3504], ["C", "2i", 0.1251, 0.7733, 0.8192], ["C", "2i", 0.271, 0.9651, 0.8978], ["C", "2i", 0.308, 0.6294, 0.853], ["C", "2i", 0.3127, 0.3641, 0.5721], ["C", "2i", 0.3236, 0.7811, 0.3778], ["C", "2i", 0.4076, 0.2085, 0.5469], ["C", "2i", 0.4193, 0.6279, 0.3506], ["C", "2i", 0.4494, 0.8179, 0.9321], ["C", "2i", 0.4802, 0.6982, 0.851], ["H", "2i", -0.0449, 0.6219, 0.936], ["H", "2i", -0.0273, 1.001, 0.8747], ["H", "2i", 0.0216, 0.6485, 0.2404], ["H", "2i", 0.077, 0.8216, 0.9903], ["H", "2i", 0.1747, 0.1994, 0.172], ["H", "2i", 0.1399, 0.0783, 0.3804], ["H", "2i", 0.1826, 0.7787, 0.6335], ["H", "2i", 0.2304, 0.952, 0.6726], ["H", "2i", 0.1655, 0.4233, 0.5494], ["H", "2i", 0.2457, 0.0472, 0.9585], ["H", "2i", 0.2893, 0.0489, 0.8095], ["H", "2i", 0.2888, 0.5518, 0.9435], ["H", "2i", 0.3298, 0.5445, 0.7946], ["H", "2i", 0.3364, 0.1432, 0.5047], ["H", "2i", 0.3467, 0.5622, 0.3094], ["H", "2i", 0.396, 0.411, 0.1213], ["H", "2i", 0.4288, 0.1304, 0.0707], ["H", "2i", 0.4359, 0.7432, 0.0244], ["H", "2i", 0.5103, 0.7673, 0.7599], ["O", "2i", 0.0115, 0.5833, 0.1826], ["O", "2i", 0.0219, 0.7756, 0.3218], ["O", "2i", 0.0997, 0.3569, 0.3412], ["N", "2i", 0.0503, 1.0198, 0.3576], ["N", "2i", 0.3981, 0.4444, 0.6251], ["N", "2i", 0.4116, 0.8653, 0.4268]], "relaxed_in": "r²SCAN+rVV10", "starting_structure": "a measured one from the Crystallography Open Database"}, "values": {"filled_shells": {"C 2p": {"electrons_per_atom": 2.7, "centre_eV": -4.58, "lower_mark_eV": -8.8, "upper_mark_eV": -1.3}, "H 1s": {"electrons_per_atom": 0.7, "centre_eV": -4.85, "lower_mark_eV": -9.4, "upper_mark_eV": -1.6}, "O 2p": {"electrons_per_atom": 4.7, "centre_eV": -3.45, "lower_mark_eV": -7.6, "upper_mark_eV": -0.7}, "N 2p": {"electrons_per_atom": 3.5, "centre_eV": -4.15, "lower_mark_eV": -9.5, "upper_mark_eV": -0.4}}, "shares_within_0.3_eV_of_the_valence_band_top_percent": {"N 2p": 48, "C 2p": 22, "O 2p": 12, "H 1s": 5, "the rest": 12}, "shares_within_0.3_eV_of_the_conduction_band_bottom_percent": {"N 2p": 46, "C 2p": 44, "O 2p": 6, "the rest": 4}, "shares_of_the_highest_filled_state_percent": {"N 2p": 51, "C 2p": 23, "O 2p": 8, "H 1s": 5, "the rest": 14}, "shares_of_the_lowest_empty_state_percent": {"C 2p": 47, "N 2p": 43, "O 2p": 6, "the rest": 4}}, "ground_state": {"method": "r²SCAN+rVV10", "program": "our DFT code", "energy_above_hull_meV_per_atom": 152, "magnetic_order": "none"}, "notes_on_the_results": {"notes": ["The remaining notes are on the crystal's structure and ground state.", "Its volume ends 7% smaller than in the measured structure from which it began. The calculation leaves out thermal and zero-point expansion."]}, "run_times": {"this_property": ["Our DFT code, r²SCAN+rVV10 single point with density of states (78 atoms, 48 k-points, 280-point k-mesh for the density of states): 3.9 min on 16 vCPUs (Intel Xeon)."]}}